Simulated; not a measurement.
{"formula": "Tl2O3", "space_group": "Ia-3", "property": "relaxed structure and ground state", "method": {"name": "rev-vdW-DF2", "program": "VASP 6.6.1", "in_general": "The crystal is relaxed with density functional theory in VASP, a plane-wave PAW code, using rev-vdW-DF2, a nonlocal van der Waals functional, with spin. DFT starts from a learned potential's guess (PET-MAD or PET-OMat) where that lies near the starting structure, and from the starting structure too where the guess goes far. A few collinear magnetic orders are tried wherever a moment survives, and the relaxation keeps the starting symmetry unless such an order lowers it. All this is at 0 K, for perfectly ordered crystals, without zero-point energy, spin–orbit coupling or a Hubbard U. VASP gives the energies, forces and stresses, and our own optimiser moves the atoms and the cell, with the stress corrected for the finite cutoff."}, "structure": {"cell": {"a": 10.695}, "sites": [["Tl", "8a", 0, 0, 0], ["Tl", "24d", 0.2827, 0, 0.25], ["O", "48e", 0.096, 0.1386, 0.6327]], "relaxed_in": "rev-vdW-DF2", "starting_structure": "a measured one from the Crystallography Open Database", "before_relaxation": {"space_group": "Ia-3", "cell": {"a": 10.536}, "sites": [["Tl", "8a", 0, 0, 0], ["Tl", "24d", 0.2843, 0, 0.25], ["O", "48e", 0.1069, 0.1482, 0.6397]]}}, "values": {"volume_Å3_per_atom": 15.29, "density_g_per_cm3": 9.92, "formation_energy_eV_per_atom": -0.754, "band_gap_eV": 0.0, "magnetic_order": "none"}, "measured": ["Measured at an unlisted temperature: a = 10.536 Å (Berastegui et al., Solid State Sciences 6, 433, 2004; COD 1535188). The relaxed volume is 4.6% larger. In the measured cell, the relaxed fractional coordinates put every atom within 0.17 Å of its measured place. One Tl atom's 6 nearest O in the measured crystal lie at a mean of 2.42 Å, and in the relaxed one the same atoms lie at a mean of 2.29 Å. Either the calculation or the measurement may be at fault, since published coordinates are often much less sure than the cell."], "notes_on_the_results": {"notes": ["Relaxed Tl₂O₃: space group Ia-3, 40 atoms in the primitive cell, 15.29 Å³ per atom, 9.92 g/cm³", "Neighbours: Tl1 has 6 O at 2.30 Å [TlO₆ octahedron, angles 80 to 100°]. Tl2 has 6 O (2 at 2.25, 2 at 2.33 and 2 at 2.34 Å). O has 4 Tl at 2.25 to 2.34 Å. The shortest Tl–Tl distance is 3.54 Å.", "DFT ends in this structure both from the starting structure and from a learned potential's guess.", "Formation energy: −0.754 eV per atom, from hcp Tl (space group P6_3/mmc) and O₂ molecules.", "Magnetism: no moments survive from a start with parallel spins.", "Band gap (rev-vdW-DF2): none, or under 0.05 eV, as the valence and conduction bands touch or nearly do. The density of states at the Fermi level, averaged over about 0.1 eV, is 0.09 per eV per atom."]}, "run_times": {"this_calculation": ["The learned potential PET-MAD, first guess at the structure, which DFT may not use (40 atoms): 13 s on 4 vCPUs (Intel Xeon).", "VASP, rev-vdW-DF2 single point, 3 runs (40 atoms): from 1.9 min (2×2×2 k-mesh, spin-polarised, light settings) to 4.8 min (5×5×5 k-mesh) on 32 vCPUs (AMD EPYC), summing to 9.9 min.", "The learned potential PET-OMat, finite-difference Hessian to precondition DFT's relaxation, 2 runs (40 atoms): 10 s each on 4 vCPUs (AMD EPYC).", "VASP, rev-vdW-DF2 relaxation, 2 runs (40 atoms): 8.0 min (32 k-points, 3 steps) and 12 min (3×3×3 k-mesh, 5 steps) on 32 vCPUs.", "VASP, rev-vdW-DF2 single point with band energies (40 atoms, 5×5×5 k-mesh, bands at 21 k-points): 11 min on 32 vCPUs (AMD EPYC).", "Together these used 22 vCPU-hours."]}}